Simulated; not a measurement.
{"series": "Reduction of Ru(VI) with n × fluoride, at a net charge of 0, to Ru(IV), with a proton for each electron", "what_changes": "the number of ligands, n", "about": "These values are gathered from the members' own records, and the series may have further members that aren't given here. A pair of members is compared in the methods that have both. The methods disagree on it if two put it in opposite orders, each by more than any stated margin, and it's otherwise too close to tell if one is within that margin. Signs are counted likewise. A percentage is null where the mean size is within the margin. Agreement between methods doesn't show that they're right.", "quantities": [{"quantity": "standard potential against the hydrogen electrode, in V, with 12 outer waters", "methods_and_checks": ["Single points in def2-TZVPD and SMD water, with any CCSD(T) in a local approximation (DLPNO) and near its basis limit, on B3LYP-D4's structures and vibrations of the lowest forms that a learned potential proposed, at 25 °C. Any CCSD(T) has ωB97M-V's outer waters. All methods share their arrangements, which scatter by about 6 kJ/mol a solute, so small differences between members may be chance. Against 76 potentials that were measured, or follow from measured constants, ωB97M-V's values with 12 outer waters were 0.20 V off on average (34% of their mean size), with a mean error of +0.12. The other methods' average misses were: PBE0-D3(BJ) 0.19, r²SCAN-D4 0.31, CCSD(T) 0.08 (on 12). Between like-charged cases that differ only in the ion or the ligand, the 104 changes were off by 35% of their measured mean size, and 96% of the 83 of 0.2 V or more had the right sign. Within one oxidation state, the 46 changes were off by 14% of their measured mean size, and 100% of the 35 of 0.2 V or more had the right sign. The check of ωB97M-V, whose marks were 0.3 V, 50% and 85%, was passed."], "members": [{"member": "n = 1", "note": "[RuO₂F(OH)(H₂O)] + H₂O + 2 H⁺ + 2 e⁻ ⇌ [RuF(OH)₃(H₂O)₂].", "ωB97M-V": 1.52, "PBE0-D3(BJ)": 1.22, "r²SCAN-D4": 0.92}, {"member": "n = 2", "note": "[RuO₂F₂(H₂O)₂] + 2 H⁺ + 2 e⁻ ⇌ [RuF₂(OH)₂(H₂O)₂].", "ωB97M-V": 1.57, "PBE0-D3(BJ)": 1.36, "r²SCAN-D4": 0.97}, {"member": "n = 3", "note": "[RuOF₃(OH)(H₂O)] + 2 H⁺ + 2 e⁻ ⇌ [RuF₃(OH)(H₂O)₂]. For a cluster of [RuOF₃(OH)(H₂O)]: Its closed shell is unstable: letting the spins polarise lowers PBE0's energy by 0.02 eV in a small basis, but the energies are the closed shell's. Its record lists a doubt.", "ωB97M-V": 1.91, "PBE0-D3(BJ)": 1.75, "r²SCAN-D4": 1.35}, {"member": "n = 4", "note": "[RuOF₄(H₂O)] + 2 H⁺ + 2 e⁻ ⇌ [RuF₄(H₂O)₂]. Its record lists a doubt.", "ωB97M-V": 2.19, "PBE0-D3(BJ)": 1.92, "r²SCAN-D4": 1.46}], "agreement": {"margin": 0.05, "all methods": {"on_each_member's_sign": {"agree": 4, "disagree": 0}, "on_each_pair's_order": {"agree": 5, "disagree": 0, "too_close_to_tell": 1}}, "PBE0-D3(BJ) against ωB97M-V": {"on_each_member's_sign": {"agree": 4, "disagree": 0}, "on_each_pair's_order": {"agree": 5, "disagree": 0, "too_close_to_tell": 1}, "mean_difference": -0.235, "mean_absolute_difference_as_percent_of_the_mean_size": 13.1, "mean_absolute_difference_in_changes_between_members_as_percent_of_their_mean_size": 20.4}, "r²SCAN-D4 against ωB97M-V": {"on_each_member's_sign": {"agree": 4, "disagree": 0}, "on_each_pair's_order": {"agree": 5, "disagree": 0, "too_close_to_tell": 1}, "mean_difference": -0.622, "mean_absolute_difference_as_percent_of_the_mean_size": 34.6, "mean_absolute_difference_in_changes_between_members_as_percent_of_their_mean_size": 21.7}}}, {"quantity": "standard potential against the hydrogen electrode, in V, with no outer waters", "methods_and_checks": ["Single points in def2-TZVPD and SMD water, with any CCSD(T) in a local approximation (DLPNO) and near its basis limit, on B3LYP-D4's structures and vibrations of the lowest forms that a learned potential proposed, at 25 °C. Each species' form was chosen by ωB97M-V, allowing for outer waters, and so needn't be its lowest without them, or in another method. Against 76 potentials that were measured, or follow from measured constants, ωB97M-V's values with no outer waters were 0.47 V off on average (83% of their mean size), with a mean error of +0.43. The other methods' average misses were: PBE0-D3(BJ) 0.36, r²SCAN-D4 0.27, LC-ωPBE-D3(BJ) 0.44, CCSD(T) 0.29 (on 12). Between like-charged cases that differ only in the ion or the ligand, the 104 changes were off by 29% of their measured mean size, and 99% of the 83 of 0.2 V or more had the right sign. Within one oxidation state, the 46 changes were off by 18% of their measured mean size, and 100% of the 35 of 0.2 V or more had the right sign. The check of ωB97M-V, whose marks were 0.3 V, 50% and 85%, was missed."], "members": [{"member": "n = 1", "note": "[RuO₂F(OH)(H₂O)] + H₂O + 2 H⁺ + 2 e⁻ ⇌ [RuF(OH)₃(H₂O)₂].", "ωB97M-V": 1.37, "PBE0-D3(BJ)": 1.14, "r²SCAN-D4": 0.82, "LC-ωPBE-D3(BJ)": 1.34}, {"member": "n = 2", "note": "[RuO₂F₂(H₂O)] + H₂O + 2 H⁺ + 2 e⁻ ⇌ [RuF₂(OH)₂(H₂O)₂].", "ωB97M-V": 1.52, "PBE0-D3(BJ)": 1.28, "r²SCAN-D4": 0.96, "LC-ωPBE-D3(BJ)": 1.48}, {"member": "n = 3", "note": "[RuOF₃(OH)(H₂O)] + 2 H⁺ + 2 e⁻ ⇌ [RuF₃(OH)(H₂O)₂]. Its record lists a doubt.", "ωB97M-V": 1.79, "PBE0-D3(BJ)": 1.64, "r²SCAN-D4": 1.23, "LC-ωPBE-D3(BJ)": 1.85}, {"member": "n = 4", "note": "[RuOF₄(H₂O)] + 2 H⁺ + 2 e⁻ ⇌ [RuF₄(H₂O)₂]. Its record lists a doubt.", "ωB97M-V": 2.03, "PBE0-D3(BJ)": 1.8, "r²SCAN-D4": 1.34, "LC-ωPBE-D3(BJ)": 2.02}], "agreement": {"margin": 0.05, "all methods": {"on_each_member's_sign": {"agree": 4, "disagree": 0}, "on_each_pair's_order": {"agree": 6, "disagree": 0}}, "PBE0-D3(BJ) against ωB97M-V": {"on_each_member's_sign": {"agree": 4, "disagree": 0}, "on_each_pair's_order": {"agree": 6, "disagree": 0}, "mean_difference": -0.213, "mean_absolute_difference_as_percent_of_the_mean_size": 12.7, "mean_absolute_difference_in_changes_between_members_as_percent_of_their_mean_size": 12.0}, "r²SCAN-D4 against ωB97M-V": {"on_each_member's_sign": {"agree": 4, "disagree": 0}, "on_each_pair's_order": {"agree": 6, "disagree": 0}, "mean_difference": -0.59, "mean_absolute_difference_as_percent_of_the_mean_size": 35.2, "mean_absolute_difference_in_changes_between_members_as_percent_of_their_mean_size": 18.7}, "LC-ωPBE-D3(BJ) against ωB97M-V": {"on_each_member's_sign": {"agree": 4, "disagree": 0}, "on_each_pair's_order": {"agree": 6, "disagree": 0}, "mean_difference": -0.005, "mean_absolute_difference_as_percent_of_the_mean_size": 2.1, "mean_absolute_difference_in_changes_between_members_as_percent_of_their_mean_size": 14.2}}}]}